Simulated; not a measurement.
{"formula": "CdIn6Cl8", "space_group": "R-3", "property": "orbital make-up of the electronic states", "method": {"name": "r²SCAN+rVV10, with Löwdin's projections of the states", "program": "our DFT code", "known_error": "In our tests on 61 crystals, our DFT code and VASP agreed within 0.05 eV on a centre and 1 point on a share nine times in ten, but another choice of orbitals often changes a share by 10 to 60% of itself, and typically moves a centre by 0.1 eV, or by 0.3 for an early metal's d and 0.7 for a metal's p."}, "notes": ["Our DFT code projects the states on free atoms' orbitals, made orthogonal by Löwdin's method, and our own script averages over energy, so counts and shares are approximate.", "A shell's centre is the mean energy of the middle 80% of its filled states, over all its element's atoms, and its marks are the means around their 10% and 90% points. Its count includes its share of the bonds, so a formally empty shell has one too.", "In our tests against measurement (in arXiv:1505.05245 and arXiv:2007.11150), r²SCAN put the d states of Zn and Cd 1.6 to 3.2 eV too high.", "Energies are from the valence-band top, and states are counted down to −17 eV. A shell may have gaps between its marks, so its centre is a mean and needn't be a level. Weight in a distant band can pull a mark far out, and the centre too.", "The shares of the highest filled and the lowest empty state are means over any states that are degenerate with them. Those within 0.3 eV can differ, since a flatter band nearby can outweigh that state.", "The rest of the states lies in shells that aren't named, such as most elements' outer s, or in no orbital, as between the atoms. Most metals' empty p shells aren't projected on, so their neighbours' counts and shares take in part of that weight.", "These states are calculated without spin–orbit coupling, which would split In 5p.", "The remaining notes are on the crystal's structure and ground state.", "The gap of a halide in r²SCAN+rVV10 is typically 25 to 35% too narrow, by our tests."], "caution": "The crystal's structure or ground state is in some doubt; see the notes after the results.", "structure": {"cell": {"a": 9.399, "c": 17.396}, "sites": [["Cd", "3a", 0, 0, 0], ["In", "18f", 0.0141, 0.4052, 0.9134], ["Cl", "6c", 0, 0, 0.2765], ["Cl", "18f", 0.0336, 0.7887, 0.9156]], "relaxed_in": "r²SCAN+rVV10", "starting_structure": "a calculated one from the Alexandria database"}, "values": {"filled_shells": {"Cd 4d": {"electrons_per_atom": 10.0, "centre_eV": -7.85, "lower_mark_eV": -8.0, "upper_mark_eV": -7.2}, "In 5s": {"electrons_per_atom": 1.8, "centre_eV": -2.17, "lower_mark_eV": -5.0, "upper_mark_eV": -0.2}, "In 5p": {"electrons_per_atom": 0.9, "centre_eV": null, "lower_mark_eV": null, "upper_mark_eV": -0.4}, "Cl 3p": {"electrons_per_atom": 5.5, "centre_eV": -2.82, "lower_mark_eV": -4.7, "upper_mark_eV": -1.2}}, "shares_within_0.3_eV_of_the_valence_band_top_percent": {"In 5s": 55, "Cl 3p": 33, "In 5p": 10, "the rest": 1}, "shares_within_0.3_eV_of_the_conduction_band_bottom_percent": {"In 5p": 73, "Cl 3p": 8, "In 5s": 3, "the rest": 15}, "shares_of_the_highest_filled_state_percent": {"In 5s": 61, "Cl 3p": 31, "In 5p": 8, "the rest": 1}, "shares_of_the_lowest_empty_state_percent": {"In 5p": 77, "Cl 3p": 8, "In 5s": 1, "the rest": 14}}, "ground_state": {"method": "r²SCAN+rVV10", "program": "our DFT code", "energy_above_hull_meV_per_atom": 32, "magnetic_order": "none"}, "notes_on_the_results": {"notes": ["Part of In 5p lies far down, among the s bands, which pull its lower mark down to −15.1 eV, and can pull its centre too, which comes out at −4.45 eV, so neither is given as a value.", "The remaining notes are on the crystal's structure and ground state.", "The crystal's relaxation moved far from the starting structure."]}, "run_times": {"this_property": ["Our DFT code, r²SCAN+rVV10 single point with density of states (15 atoms, 4×4×4 k-mesh, 8×8×8 k-mesh for the density of states): 29 s on 16 vCPUs (AMD EPYC)."]}}